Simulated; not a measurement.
{"formula": "La4Si3", "space_group": "I-43d", "property": "optical response and colour of a metal", "method": {"name": "r²SCAN", "program": "dft", "known_error": "In our tests on 21 metals, its reflectance near 633 nm missed the measured one by 4 percentage points in the median, but by 19 to 28 in copper, TiN and AuAl₂, and in an earlier test by 38 in VN."}, "notes": ["The spectrum is that of independent particles, without local fields or spin–orbit coupling. The free electrons' damping isn't calculated, but taken as 0.1 eV. The transitions between bands are smeared by 0.1 eV, and their lifetimes, which would smooth peaks and dips, are left out.", "A reflectance is a flat surface's at normal incidence, and the colour is that of its mirror reflection in daylight. They and ε are means over polarisations. The film is free-standing and has that mean ε, and the sunlight is AM1.5G. The sphere is far smaller than the wavelength, and a value for a range is a mean over photon energy.", "r²SCAN misplaces the f levels of La, so the transitions from or to them are unreliable."], "caution": "Some of these results are doubtful; see the notes after them.", "structure": {"cell": {"a": 9.347}, "sites": [["La", "16c", 0.0665, 0.0665, 0.0665], ["Si", "12a", 0.375, 0, 0.25]], "relaxed_in": "r²SCAN", "starting_structure": "a calculated one, made by putting other elements into a structure from the Materials Project or the Crystallography Open Database and relaxing it with the learned potential PET-OMat"}, "values": {"unscreened_plasma_energy_of_free_electrons_eV": null, "lowest_plasmon_eV": null, "interband_onset_eV": null, "reflectance_percent": {"450 nm": 45, "550 nm": 46, "633 nm": 44, "650 nm": 44}, "permittivity_at_633_nm": {"ε1": 6.2, "ε2": 15}, "interband_ε2": {"0.5 eV": 23, "0.75 eV": 39, "1 eV": 29, "1.25 eV": 23, "1.5 eV": 19, "2 eV": 15, "3 eV": 14, "5 eV": 7.5}, "colour_CIELAB": {"L*": 73, "a*": -1, "b*": 0, "C*": 1}, "sunlight_absorbed_by_an_opaque_piece_percent": 51, "daylight_through_a_10_nm_film_percent": 28, "absorption_of_a_small_sphere_in_water_um2_per_um3": {"400 to 700 nm": 15, "700 to 1350 nm": 5.6}, "mean_interband_ε2_from_800_to_2500_nm": 28}, "ground_state": {"method": "r²SCAN", "program": "dft", "energy_above_hull_meV_per_atom": 0, "magnetic_order": "none"}, "notes_on_the_results": {"notes": ["In this method it is a semimetal, whose few free carriers depend on how the Fermi level is smeared. Their plasma energy comes out about 0.5 eV, which is too rough to count as a value, and the plasmon gets none either.", "Up to 8 eV, the mean ε₂ of the transitions between bands has a local peak of 39 at 0.8 eV. It is already over 1 at 0.3 eV, the lowest energy that is looked at, so no onset is given.", "The absorption of a small sphere of it in water has no strong, clear peak between 0.5 and 5 eV, but rises to 55 μm² per μm³ by 5 eV. The sphere's plasmon needs ε₁ near −3.5 and a small ε₂.", "The remaining notes are on the crystal's structure and ground state.", "The ground state's bands, in r²SCAN, touch or overlap only slightly, and that functional can close a real gap."]}, "run_times": {"this_property": ["r²SCAN single point with independent-particle optics (14 atoms, 6×6×6 k-mesh, 263 bands, k·p interpolation between the k-points): 2.4 min on 4 vCPUs (AMD EPYC)."]}}